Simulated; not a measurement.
{"formula": "LuNiC2", "space_group": "Amm2", "property": "relaxed structure and ground state", "method": {"name": "revPBE+D3", "program": "dft", "in_general": "The crystal is relaxed with density functional theory in a plane-wave PAW code, using revPBE+D3, with spin. That is revPBE, a GGA functional, with the D3(BJ) correction for dispersion forces. DFT starts from a learned potential's guess (PET-MAD or PET-OMat) where that lies near the starting structure, and from the starting structure too where the guess goes far. A few collinear magnetic orders are tried wherever a moment survives, and the relaxation keeps the starting symmetry unless such an order lowers it. All this is at 0 K, for perfectly ordered crystals, without zero-point energy, spin–orbit coupling or a Hubbard U."}, "values": {"volume_Å3_per_atom": 11.21, "density_g_per_cm3": 9.54, "formation_energy_eV_per_atom": -0.332, "band_gap_eV": 0.0, "magnetic_order": "none"}, "structure": {"cell": {"a": 3.394, "b": 4.464, "c": 5.92}, "sites": [["Lu", "2a", 0, 0, 0], ["Ni", "2b", 0.5, 0, 0.3893], ["C", "4e", 0.5, 0.1543, 0.6993]], "relaxed_in": "revPBE+D3", "starting_structure": "a calculated one from the Materials Project", "before_relaxation": {"space_group": "Amm2", "cell": {"a": 3.448, "b": 4.457, "c": 5.914}, "sites": [["Lu", "2a", 0, 0, 0], ["Ni", "2b", 0.5, 0, 0.3907], ["C", "4e", 0.5, 0.1541, 0.7007]]}}, "notes_on_the_results": {"notes": ["Relaxed LuNiC₂: space group Amm2, 4 atoms in the primitive cell, 11.21 Å³ per atom, 9.54 g/cm³", "Neighbours: Lu has 8 C (4 at 2.55 and 4 at 2.58 Å), 6 Ni (2 at 2.86 and 4 at 2.88 Å) and 2 Lu at 3.39 Å. Ni has 4 C (2 at 1.91 and 2 at 1.96 Å) and 6 Lu (2 at 2.86 and 4 at 2.88 Å). C has 1 C at 1.38 Å, 2 Ni at 1.91 and 1.96 Å and 4 Lu (2 at 2.55 and 2 at 2.58 Å). The shortest Ni–Ni distance is 3.39 Å.", "Formation energy: −0.332 eV per atom, from hcp Lu (space group P6_3/mmc), ferromagnetic fcc Ni (space group Fm-3m) and graphite (space group P6_3/mmc).", "Magnetism: no moments. No lower state came from starting with parallel spins.", "Band gap (revPBE+D3): none, so it is a metal. The density of states at the Fermi level, averaged over about 0.1 eV, is 0.26 per eV per atom."]}, "run_times": {"this_calculation": ["revPBE+D3 single point, 4 runs (4 atoms): from 9 s (192 k-points, spin-polarised) to 10 s (672 k-points, spin-polarised, light settings) on 4 vCPUs (Intel Xeon), summing to 37 s.", "revPBE+D3 relaxation (4 atoms, 900 k-points, 6 steps): 9 s on 4 vCPUs (AMD EPYC).", "revPBE+D3 relaxation (4 atoms, 4,500 k-points, 5 steps): 12 s on 16 vCPUs (AMD EPYC).", "revPBE+D3 single point with band energies (4 atoms, 972 k-points, bands at 726 k-points): 18 s on 4 vCPUs (Intel Xeon).", "s-dftd3, D3 dispersion energies at several volumes (4 atoms): 1 s on 4 vCPUs (AMD EPYC).", "Together these used 7.5 vCPU-minutes."]}}